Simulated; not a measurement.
{"formula": "K2MgHF3", "space_group": "Immm", "property": "orbital make-up of the electronic states", "method": {"name": "r²SCAN, with Löwdin's projections of the states", "program": "our DFT code", "known_error": "In our tests on 61 crystals, our DFT code and VASP agreed within 0.05 eV on a centre and 1 point on a share nine times in ten, but another choice of orbitals often changes a share by 10 to 60% of itself, and typically moves a centre by 0.1 eV, or by 0.3 for an early metal's d and 0.7 for a metal's p."}, "notes": ["Our DFT code projects the states on free atoms' orbitals, made orthogonal by Löwdin's method, and our own script averages over energy, so counts and shares are approximate.", "A shell's centre is the mean energy of the middle 80% of its filled states, over all its element's atoms, and its marks are the means around their 10% and 90% points. Its count includes its share of the bonds, so a formally empty shell has one too.", "What a shell has below the lowest energy that is counted, as in the 2s bands of N, O and F, is left out, so its count can be short.", "Energies are from the valence-band top, and states are counted down to −12 eV, or −17 for K 3p. A shell may have gaps between its marks, so its centre is a mean and needn't be a level. Weight in a distant band can pull a mark far out, and the centre too.", "The shares of the highest filled and the lowest empty state are means over any states that are degenerate with them. Those within 0.3 eV can differ, since a flatter band nearby can outweigh that state.", "The remaining notes are on the crystal's structure and ground state.", "The gap in r²SCAN is typically 20 to 30% too narrow, by our tests."], "caution": "Some of these results are doubtful; see the notes after them.", "structure": {"cell": {"a": 3.893, "b": 3.985, "c": 13.212}, "sites": [["K", "4i", 0, 0, 0.3515], ["Mg", "2a", 0, 0, 0], ["H", "2b", 0, 0.5, 0.5], ["F", "2d", 0.5, 0, 0.5], ["F", "4i", 0, 0, 0.1518]], "relaxed_in": "r²SCAN", "starting_structure": "a calculated one from the Alexandria database"}, "values": {"filled_shells": {"K 3p": {"electrons_per_atom": 6.0, "centre_eV": -11.88, "lower_mark_eV": -12.0, "upper_mark_eV": -11.8}, "H 1s": {"electrons_per_atom": 1.7, "centre_eV": -0.54, "lower_mark_eV": -2.7, "upper_mark_eV": -0.2}, "F 2p": {"electrons_per_atom": 5.8, "centre_eV": -3.24, "lower_mark_eV": -4.4, "upper_mark_eV": -2.6}}, "shares_within_0.3_eV_of_the_valence_band_top_percent": {"H 1s": 75, "F 2p": 18, "the rest": 7}, "shares_within_0.3_eV_of_the_conduction_band_bottom_percent": {"F 2p": 4, "H 1s": 2, "the rest": 95}, "shares_of_the_highest_filled_state_percent": {"H 1s": 75, "F 2p": 20, "the rest": 5}, "shares_of_the_lowest_empty_state_percent": {"F 2p": 4, "the rest": 96}}, "ground_state": {"method": "r²SCAN", "program": "our DFT code", "energy_above_hull_meV_per_atom": 17, "magnetic_order": "none"}, "notes_on_the_results": {"notes": ["The highest energy at which K 3p holds most of the states is −11.73 eV, and the next band begins 6.40 eV above that.", "The rest of the states lies in shells that aren't named, such as most elements' outer s, or in no orbital, as between the atoms. At the conduction-band bottom it is so large that the named shells are a poor description. Most metals' empty p shells aren't projected on, so their neighbours' counts and shares take in part of that weight."]}, "run_times": {"this_property": ["Our DFT code, r²SCAN single point with density of states (7 atoms, 7×7×7 k-mesh, 15×15×15 k-mesh for the density of states): 9 s on 16 vCPUs (Intel Xeon)."]}}